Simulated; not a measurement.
{"formula": "Na4NpO5", "space_group": "I4/m", "property": "orbital make-up of the electronic states", "method": {"name": "r²SCAN+U (U = 1 eV on Np), with Löwdin's projections of the states", "program": "dft", "known_error": "We haven't tested it with a U on an f shell, and without a U another choice of orbitals often changes a share by 10 to 60% of itself, and typically moves a centre by 0.1 eV, or by 0.3 for an early metal's d and 0.7 for a metal's p."}, "notes": ["The DFT code projects the states on free atoms' orbitals, made orthogonal by Löwdin's method, and our own script averages over energy, so counts and shares are approximate.", "A shell's centre is the mean energy of the middle 80% of its filled states, over all its element's atoms, and its marks are the means around their 10% and 90% points. Its count includes its share of the bonds, so a formally empty shell has one too.", "What a shell has below the lowest energy that is counted, as in the 2s bands of N, O and F, is left out, so its count can be short.", "Energies are from the valence-band top, and states are counted down to −12 eV. A shell may have gaps between its marks, so its centre is a mean and needn't be a level. Weight in a distant band can pull a mark far out, and the centre too.", "The U lowers the filled states of the shell that it acts on and raises the empty ones, so these figures depend on its size.", "In reality the 5f states of Np are much changed by spin–orbit coupling and by correlation, which are left out, so their figures are only a rough guide.", "The shares of the highest filled and the lowest empty state are means over any states that are degenerate with them. Those within 0.3 eV can differ, since a flatter band nearby can outweigh that state.", "The rest of the states lies in shells that aren't named, such as most elements' outer s, or in no orbital, as between the atoms. Most metals' empty p shells aren't projected on, so their neighbours' counts and shares take in part of that weight.", "The d shell of Np is wide enough to take in part of the neighbours' states, so its weight in the filled states can be too high.", "The remaining notes are on the crystal's structure and ground state.", "The ground state's moments on neptunium are the spins alone, without the orbital moments that spin–orbit coupling brings. The real moments on neptunium, and their order, may be quite different, or they may vanish.", "With spin–orbit coupling a gap in r²SCAN+U is usually too narrow, so it needn't be nearer the real one than the gap without.", "r²SCAN+U can choose the wrong magnetic order, or give one to a crystal that really has none."], "caution": "The crystal's structure or ground state is in some doubt; see the notes after the results.", "structure": {"cell": {"a": 7.468, "c": 4.617}, "sites": [["Na", "8h", 0.1973, 0.4025, 0], ["Np", "2a", 0, 0, 0], ["O", "2b", 0, 0, 0.5], ["O", "8h", 0.0784, 0.7435, 0]], "relaxed_in": "r²SCAN+U (U = 1 eV on Np)", "starting_structure": "a measured one from the Crystallography Open Database"}, "values": {"filled_shells": {"Np 6d": {"electrons_per_atom": 1.8, "centre_eV": -2.82, "lower_mark_eV": -3.4, "upper_mark_eV": -2.0}, "Np 5f": {"electrons_per_atom": 3.6, "centre_eV": -1.07, "lower_mark_eV": -2.3, "upper_mark_eV": 0.0}, "O 2p": {"electrons_per_atom": 4.8, "centre_eV": -1.68, "lower_mark_eV": -3.1, "upper_mark_eV": -0.4}}, "shares_within_0.3_eV_of_the_valence_band_top_percent": {"O 2p": 53, "Np 5f": 41, "the rest": 6}, "shares_within_0.3_eV_of_the_conduction_band_bottom_percent": {"Np 5f": 85, "O 2p": 12, "the rest": 3}, "shares_of_the_highest_filled_state_percent": {"O 2p": 81, "Np 5f": 10, "the rest": 9}, "shares_of_the_lowest_empty_state_percent": {"Np 5f": 89, "O 2p": 9, "the rest": 3}}, "ground_state": {"method": "r²SCAN+U", "program": "dft", "energy_above_hull_meV_per_atom": 0, "magnetic_order": "antiferromagnetic"}, "notes_on_the_results": {"notes": ["The remaining notes are on the crystal's structure and ground state.", "The electrons with a U may settle in several states, and this is the lowest that a search found in this cell.", "The ground state's band edges weren't searched for again with spin–orbit coupling, so its gap with that may be too wide."]}, "run_times": {"this_property": ["r²SCAN+U single point with density of states (40 atoms, 4×4×4 k-mesh, 8×8×8 k-mesh for the density of states, spin-polarised): 98 s on 16 vCPUs (AMD EPYC)."]}}